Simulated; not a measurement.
{"formula": "MgIn2", "space_group": "C2/m", "property": "Bader charges", "method": {"name": "r²SCAN, with Bader's analysis of the density", "program": "our DFT code", "known_error": "In our tests on over 100 crystals, our DFT code's and VASP's mean charges of an element differed by 0.01 e in the median, and by about 0.3 e at most, in perchlorates, where our DFT code's match a calculation with all the electrons."}, "notes": ["A Bader charge is not an oxidation state: in a salt it's usually smaller, and in an alloy it also counts how the atoms share the space.", "Our own script averages the atoms' charges, and gives any maximum of the density on a bond between two like atoms of a non-metal or metalloid to those atoms.", "Electrons between the atoms, as in an electride, count as an atom's unless the density has a maximum there."], "caution": "The crystal's structure or ground state is in some doubt; see the notes after the results.", "structure": {"cell": {"a": 12.505, "b": 3.336, "c": 7.342, "beta": 108.26}, "sites": [["Mg", "4i", 0.0312, 0, 0.2999], ["In", "4i", 0.3195, 0, 0.363], ["In", "4i", 0.364, 0, 0.9637]], "relaxed_in": "r²SCAN", "starting_structure": "a calculated one from the Alexandria database"}, "values": {"mean_charges_e": {"Mg": 1.38, "In": -0.69}, "mean_basin_volumes_Å3": {"Mg": 8.9, "In": 31.9}}, "ground_state": {"method": "r²SCAN", "program": "our DFT code", "energy_above_hull_meV_per_atom": 51, "magnetic_order": "none"}, "notes_on_the_results": {"notes": ["The remaining notes are on the crystal's structure and ground state.", "Another structure of this formula, one built by analogy with a form of MgAl₂, in space group I4_1/amd, lies 32 meV per atom below the crystal."]}, "run_times": {"this_property": ["Our DFT code, r²SCAN single point with Bader charges (6 atoms, 750 k-points): 13 s on 16 vCPUs (Intel Xeon)."]}}